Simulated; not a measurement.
{"formula": "GdPt2Si2", "space_group": "P4/nmm", "property": "phonon spectrum", "method": {"name": "harmonic phonons by finite displacements in r²SCAN", "program": "The DFT code for the forces and phonopy 4.13 for the interpolation, with our own scripts for the force constants and sums", "known_error": "In our tests on crystals that r²SCAN makes magnetic metals, the highest optical frequency at Γ, without any longitudinal shift, was typically 4% from the measured one and at worst 19% (12 crystals), but it gave a stable ferromagnet (hcp Co) a large imaginary mode in two programs."}, "notes": ["The force constants are from frozen waves at 10 distinct wavevectors, on a superlattice that is at least 11 Å across.", "Its magnetic state has less symmetry than its space group, as has any distortion that comes with it, which can split modes, and where it makes two kinds of one named point, the softer is listed.", "The electrons are smeared by 0.15 eV, which weakens any anomaly that comes from the Fermi surface.", "The sums over the modes are given whether or not the crystal survives to each temperature, and leave out anharmonicity, thermal expansion, the electrons' part and the spins' part.", "The k-points can move a metal's low modes far: in our tests a denser mesh raised one by half in one metal, and made a large imaginary one real in another.", "An instability that the Fermi surface causes between the calculated wavevectors could be missed, as could a weak one to a uniform strain.", "The Debye temperature is that of a Debye spectrum with the same mean frequency, and can lie far from the usual one, which rests on the sound waves.", "The dispersion's lines are in the reciprocal axes of the conventional cell, and run from Γ up to the wave that doubles the primitive cell. A point with * is interpolated, which is least sure for the lowest branches, and can make a real mode imaginary. The moments make some equivalent directions unlike. Each line is only one of those, and its indices don't say which.", "The values leave out spin–orbit coupling.", "The remaining notes are on the crystal's structure and ground state.", "r²SCAN can choose the wrong magnetic order in a metal."], "caution": "The crystal's structure or ground state is in some doubt; see the notes after the results.", "values": {"has_imaginary_modes": false, "highest_frequency_cm-1": 389, "optical_frequencies_at_gamma_cm-1": [68, 68, 73, 77, 77, 90, 90, 94, 94, 102, 110, 111, 113, 121, 141, 278, 278, 291, 295, 295, 313, 313, 328, 346, 347, 373, 385], "frequencies_at_zone_boundary_cm-1": {"Z": [40, 40, 41, 41, 67, 74, 79, 88, 88, 88, 89, 99, 99, 100, 108, 108, 120, 148, 281, 281, 290, 295, 295, 313, 313, 331, 346, 346, 367, 389], "X": [52, 52, 69, 69, 74, 74, 83, 83, 88, 88, 103, 103, 103, 103, 116, 116, 143, 143, 282, 282, 285, 285, 313, 313, 325, 325, 349, 349, 369, 369], "R": [55, 55, 64, 64, 74, 74, 83, 83, 93, 93, 103, 103, 104, 104, 116, 116, 142, 142, 282, 282, 285, 285, 314, 314, 325, 325, 348, 348, 371, 371], "M": [71, 72, 75, 75, 77, 77, 90, 90, 99, 99, 108, 109, 110, 110, 138, 138, 145, 145, 280, 280, 281, 282, 295, 295, 324, 324, 352, 353, 357, 357], "A": [75, 75, 79, 80, 80, 80, 83, 84, 98, 99, 105, 105, 105, 105, 140, 140, 146, 146, 280, 280, 283, 284, 295, 295, 324, 324, 352, 352, 360, 360]}, "dispersion_cm-1": {"(ζ, 0, 0)": {"ζ = 0": [0, 0, 0, 68, 68, 73, 77, 77, 90, 90, 94, 94, 102, 110, 111, 113, 121, 141, 278, 278, 291, 295, 295, 313, 313, 328, 346, 347, 373, 385], "ζ = 1/4*": [33, 45, 67, 68, 70, 75, 82, 82, 85, 90, 97, 102, 107, 107, 107, 115, 124, 143, 276, 281, 293, 293, 294, 317, 324, 331, 339, 349, 369, 379], "ζ = 1/2": [52, 52, 69, 69, 74, 74, 83, 83, 88, 88, 103, 103, 103, 103, 116, 116, 143, 143, 282, 282, 285, 285, 313, 313, 325, 325, 349, 349, 369, 369]}, "(ζ, ζ, 0)": {"ζ = 0": [0, 0, 0, 68, 68, 73, 77, 77, 90, 90, 94, 94, 102, 110, 111, 113, 121, 141, 278, 278, 291, 295, 295, 313, 313, 328, 346, 347, 373, 385], "ζ = 1/4": [33, 60, 60, 61, 79, 83, 90, 93, 95, 96, 102, 104, 108, 112, 115, 121, 125, 143, 278, 280, 287, 289, 296, 317, 324, 326, 344, 350, 364, 374], "ζ = 1/2": [71, 72, 75, 75, 77, 77, 90, 90, 99, 99, 108, 109, 110, 110, 138, 138, 145, 145, 280, 280, 281, 282, 295, 295, 324, 324, 352, 353, 357, 357]}, "(0, 0, ζ)": {"ζ = 0": [0, 0, 0, 68, 68, 73, 77, 77, 90, 90, 94, 94, 102, 110, 111, 113, 121, 141, 278, 278, 291, 295, 295, 313, 313, 328, 346, 347, 373, 385], "ζ = 1/4*": [21, 21, 38, 58, 58, 73, 83, 83, 91, 91, 96, 96, 96, 108, 110, 110, 118, 146, 279, 280, 291, 295, 295, 313, 313, 330, 346, 347, 370, 387], "ζ = 1/2": [40, 40, 41, 41, 67, 74, 79, 88, 88, 88, 89, 99, 99, 100, 108, 108, 120, 148, 281, 281, 290, 295, 295, 313, 313, 331, 346, 346, 367, 389]}}, "density_of_states": {"bin_width_cm-1": 20, "percent_of_modes": [0, 1, 6, 11, 16, 18, 4, 4, 0, 0, 0, 0, 0, 3, 13, 5, 7, 7, 5, 1]}, "mean_frequency_cm-1": 184, "mean_frequency_by_element_cm-1": {"Gd": 100, "Pt": 103, "Si": 306}, "debye_temperature_of_the_mean_frequency_K": 352, "widest_gap_cm-1": 128, "branch_groups": [{"branches": 18, "range_cm-1": [0, 148], "kinetic_energy_percent": {"Pt": 63, "Gd": 33}}, {"branches": 12, "range_cm-1": [276, 389], "kinetic_energy_percent": {"Si": 94}}], "zero_point_energy_meV_per_atom": 34.1, "vibrational_free_energy_meV_per_atom": {"50 K": 33, "100 K": 29, "200 K": 8, "298 K": -23, "600 K": -159, "1000 K": -399}, "vibrational_entropy_J_per_K_mol_atoms": {"50 K": 4.9, "100 K": 13.1, "200 K": 25.7, "298 K": 34.5, "600 K": 51.1, "1000 K": 63.7}, "isochoric_heat_capacity_J_per_K_mol_atoms": {"50 K": 8.7, "100 K": 15.1, "200 K": 20.9, "298 K": 22.9, "600 K": 24.4, "1000 K": 24.7}, "isochoric_specific_heat_at_298_K_J_per_g_K": 0.19, "mean_on_site_force_constant_N_per_m": {"Gd": 99, "Pt": 163, "Si": 161}, "rms_displacement_along_one_axis_at_298_K_Å": {"Gd": 0.076, "Pt": 0.081, "Si": 0.079}, "rms_displacement_along_one_axis_at_0_K_Å": {"Gd": 0.034, "Pt": 0.032, "Si": 0.048}, "rms_displacement_by_axis_at_298_K_Å": {"Gd": {"c": 0.077, "perpendicular to c": 0.075}, "Pt": {"c": 0.077, "perpendicular to c": 0.083}, "Si": {"c": 0.075, "perpendicular to c": 0.081}}}, "structure": {"origin_choice": 2, "cell": {"a": 4.199, "c": 9.826}, "sites": [["Gd", "2c", 0.25, 0.25, 0.2543], ["Pt", "2a", 0.75, 0.25, 0], ["Pt", "2c", 0.25, 0.25, 0.6232], ["Si", "2b", 0.75, 0.25, 0.5], ["Si", "2c", 0.25, 0.25, 0.8672]], "relaxed_in": "r²SCAN", "starting_structure": "a measured one from the Crystallography Open Database"}, "ground_state": {"method": "r²SCAN", "program": "dft", "energy_above_hull_meV_per_atom": 0, "magnetic_order": "antiferromagnetic", "kind_of_order_is_decided_in_this_method": false}, "notes_on_the_results": {"notes": ["The zone's boundary is listed only where a wave doubles the cell. The softest mode there has 64% of its kinetic energy on Pt and 27% on Gd, and moves the atoms mostly perpendicular to c.", "The forces are those of its calculated antiferromagnetic order at 0 K.", "The remaining notes are on the crystal's structure and ground state.", "The magnetic order is undecided, since the lowest states are too close to rank with confidence."]}, "run_times": {"this_property": ["r²SCAN single point, 64 runs (spin-polarised): from 45 s (20 atoms, 288 k-points) to 12 min (40 atoms, 144 k-points) on 16 vCPUs, summing to 7.3 h.", "phonopy, phonon spectrum and thermal properties from given force constants (10 atoms): 1 s on 4 vCPUs (AMD EPYC).", "phonopy, phonon density of states from given force constants (10 atoms): 1 s on 4 vCPUs (AMD EPYC).", "phonopy, phonon dispersion from given force constants (10 atoms): 1 s on 4 vCPUs (AMD EPYC).", "Together these used 117 vCPU-hours."]}}